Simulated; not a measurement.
{"formula": "Rb2Cu2PuS4", "space_group": "C2/m", "property": "effective masses", "method": {"name": "r²SCAN without spin–orbit coupling or phonons, as the bare bands' conductivity masses, averaged over each edge's carriers at 300 K", "program": "The DFT code and BoltzTraP2 26.3.1", "known_error": "We have no test on magnets or on bands as narrow as its electrons', whose masses depend strongly on the functional, and whose real carriers often hop as small polarons."}, "notes": ["A carrier's mass is the harmonic mean over directions.", "The distance to the next band is the least at one k-point, among the states within 0.1 eV of the edge.", "The masses are averaged over magnetic domains.", "The moments are held in their order, which a real crystal may have lost at 300 K. Another order, even of nearly the same energy, can halve or double a heavy mass.", "Values are capped at 50 mₑ. A heavier mass is only rough, and the interpolation's noise can make it far too light.", "The magnetic cell is 4 times as large as the crystal's primitive cell. That folds the bands, so the next band can be the same one, brought from another wavevector.", "In reality an actinide's 5f bands are much changed by spin–orbit coupling and by correlation, which are left out, so the figures for any edge that is made of them are only a rough guide.", "The remaining notes are on the crystal's structure and ground state.", "A partly filled 5f shell has several states in r²SCAN, and a calculation can end in one that is up to 0.1 eV per atom above the lowest, with another gap and another ranking of the magnetic orders.", "r²SCAN puts the filled 5f levels of plutonium too high and the empty ones too low, so the real gap may be much wider than r²SCAN's.", "The ground state's band edges weren't searched for again with spin–orbit coupling, so its gap with that may be too wide. The ground state's two gaps alone don't show whether spin–orbit coupling has inverted the bands.", "With spin–orbit coupling a gap in r²SCAN is usually too narrow, unless the bands are inverted, so it needn't be nearer the real one than the gap without.", "r²SCAN can choose the wrong magnetic order, or give one to a crystal that really has none."], "caution": "Some of these results are doubtful; see the notes after them.", "structure": {"cell": {"a": 14.458, "b": 3.993, "c": 7.775, "beta": 109.19}, "sites": [["Rb", "4i", 0.1368, 0, 0.5611], ["Cu", "4i", 0.3199, 0, 0.0171], ["Pu", "2a", 0, 0, 0], ["S", "4i", 0.1974, 0, 0.1598], ["S", "4i", 0.4774, 0, 0.2231]], "relaxed_in": "r²SCAN", "starting_structure": "a calculated one from the Alexandria database"}, "values": {"electron_mass_mₑ": 17, "electron_masses_by_direction_mₑ": {"along a": 6.4, "along b": "over 50", "normal to the ab plane": "over 50"}, "electron_density_of_states_mass_mₑ": 11, "effective_density_of_conduction_states_at_300_K_per_cm3": 9.1e+20, "distance_to_the_next_conduction_band_of_its_spin_eV": 0.06, "hole_mass_mₑ": 2.4, "hole_masses_by_direction_mₑ": {"along b": 0.99, "along a": 4.5, "normal to the ab plane": "over 50"}, "hole_density_of_states_mass_mₑ": 6.0, "effective_density_of_valence_states_at_300_K_per_cm3": 3.6e+20, "distance_to_the_next_valence_band_of_its_spin_eV": 0.0}, "ground_state": {"method": "r²SCAN", "program": "dft", "energy_above_hull_meV_per_atom": 0, "magnetic_order": "antiferromagnetic", "kind_of_order_is_decided_in_this_method": false}, "notes_on_the_results": {"notes": ["Spin–orbit coupling, which is left out, takes much of r²SCAN's gap, so the real masses may be far from these, and even several times lighter.", "Electrons: 6.37 mₑ along a, 57 along b and 180 normal to the ab plane, with a harmonic mean of 16.6. Their density-of-states mass, with all bands and valleys, is 11.0 mₑ. At the edge's own wavevector, the next band of its spin lies 0.08 eV higher. Among the states within 0.1 eV of the edge, that vertical distance falls to about 0.06 eV.", "Holes: 0.99 mₑ along b, 4.53 along a and over 180 normal to the ab plane, with a harmonic mean of 2.42. Their density-of-states mass, with all bands and valleys, is 5.96 mₑ. At the edge's own wavevector, the next band of its spin lies 0.20 eV lower. Among the states within 0.1 eV of the edge, that vertical distance falls to zero.", "The gap of these bands, 0.34 eV, is well under HSE06's, 0.99, so their edges may be other states than the real ones, or have other shapes.", "The remaining notes are on the crystal's structure and ground state.", "The ground state's moments on plutonium are the spins alone, without the orbital moments that spin–orbit coupling brings. The real moments on plutonium, and their order, may be quite different, or they may vanish.", "The magnetic order is undecided, since the lowest states are too close to rank with confidence.", "The gap depends on the order: in r²SCAN and on the same k-points, another state, with a net moment of 4.0 μB per formula unit, has a gap that is 0.11 eV narrower."]}, "run_times": {"this_property": ["r²SCAN single point with band energies, 10 runs (36 atoms, 72 k-points, spin-polarised): from 2.7 min (bands at 1 k-point) to 17 min (bands at 140 k-points) on 16 vCPUs, summing to 2.0 h.", "BoltzTraP2, band interpolation and Boltzmann transport (36 atoms, 24 bands, 559 irreducible k-points): 7 s on 4 vCPUs (Intel Xeon).", "Together these used 32 vCPU-hours."]}}